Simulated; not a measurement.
{"formula": "Pb2ZrTiO6", "space_group": "R3m", "property": "surface energy and band edges", "of": {"face": "(1 0 -1 1)", "terminations": ["Pb, with 2 O (out of 3 O) at 0.12 Å and Zr at 1.27 Å beneath it as cut", "O (out of 3 O), with Ti at 1.26 Å beneath it as cut"]}, "method": {"name": "r²SCAN on a slab", "program": "dft"}, "notes": ["The cut isn't flat, but goes round some atoms.", "The cut breaks 6.9 Pb–O (2.44 to 2.48 Å), 6.9 Ti–O (2.09 Å) and 3.5 Zr–O (2.21 Å) bonds per nm², besides 20.8 Pb–O (2.91 to 2.92 Å) contacts, for the two new faces together.", "The slab's two sides differ, so its energy and stress are their means, and any pair of numbers is in the order of the terminations.", "The slab is bare and stoichiometric. A learned potential (PET-OMat) chose its cut.", "The values leave out spin–orbit coupling.", "The remaining notes are on the crystal's structure and ground state.", "In a wide-gap oxide of Ti, V, Nb, Ta, Mo or W, the gap in r²SCAN is typically 0 to 15% below the measured edge of absorption, by our tests."], "caution": "Some of these results are doubtful; see the notes after them.", "values": {"mean_surface_energy_J_per_m2": null, "ionisation_energy_eV": null, "electron_affinity_eV": null}, "structure": {"cell": {"a": 5.735, "c": 14.245}, "sites": [["Pb", "3a", 0, 0, 0], ["Pb", "3a", 0, 0, 0.4975], ["Zr", "3a", 0, 0, 0.7296], ["Ti", "3a", 0, 0, 0.2297], ["O", "9b", 0.1667, 0.8333, 0.2936], ["O", "9b", 0.1768, 0.8232, 0.7987]], "relaxed_in": "r²SCAN", "starting_structure": "a calculated one from the Materials Project", "slab": {"atoms": 50, "thickness_A": 23.4, "surface_cell": {"a": 5.73, "b": 5.79, "gamma": 119.7}}}, "ground_state": {"method": "r²SCAN", "program": "dft", "energy_above_hull_meV_per_atom": 31, "magnetic_order": "none"}, "notes_on_the_results": {"notes": ["As cut, the slab has an electric field inside, from a polar cut or from charge that passes between its sides, and it wasn't relaxed. Another termination of this face needn't have one. Such a field tilts a slab's levels, and makes its energy depend on its thickness. So its figures are unreliable, and none is given as a value.", "The remaining notes are on the crystal's structure and ground state.", "Another structure of this formula, one from the Materials Project in space group P4mm, lies 10 meV per atom below the crystal."], "on_the_method": {"known_error": "None applies, since it gives no value."}}, "run_times": {"this_property": ["The learned potential PET-OMat, first guess at the structure, which DFT may not use (10 atoms): 7 s on 4 vCPUs (AMD EPYC).", "The learned potential PET-OMat, screening and relaxations of candidate slabs, 5 runs (at most 128 atoms): from 2.8 min (1 face) to 13 min (13 faces) on 16 vCPUs (AMD EPYC), summing to 27 min.", "r²SCAN relaxation in a fixed cell, 2 runs (6 k-points, cell with vacuum): 36 s (40 atoms, 11 steps) and 71 s (60 atoms, 10 steps) on 16 vCPUs (AMD EPYC).", "r²SCAN single point, 19 runs: from 24 s (40 atoms, 12 k-points, cell with vacuum) to 14 min (100 atoms, 60 k-points, cell with vacuum) on 16 vCPUs (AMD EPYC), summing to 56 min.", "r²SCAN single point, 7 runs: from 15 s (10 atoms, 108 k-points) to 37 s (20 atoms, 72 k-points) on 4 vCPUs (AMD EPYC), summing to 2.7 min.", "r²SCAN single point with band energies (60 atoms, 12 k-points, bands at 29 k-points, cell with vacuum): 88 s on 16 vCPUs (AMD EPYC).", "r²SCAN single point with band energies, 2 runs (10 atoms, bands at 1 k-point): 7 s (50 k-points) and 7 s (4×4×4 k-mesh) on 4 vCPUs (AMD EPYC).", "HSE06 single point with band energies (10 atoms, 50 k-points, bands at 2 k-points): 22 s on 16 vCPUs (AMD EPYC).", "HSE06 single point (40 atoms, 6 k-points, cell with vacuum): 11 min on 16 vCPUs (AMD EPYC).", "Together these used 26 vCPU-hours.", "These runs were for 7 cuts of its faces together."]}}